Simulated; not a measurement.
{"formula": "MgMoN2", "space_group": "P6_3/mmc", "property": "point defect", "of": {"defect": "N vacancy"}, "method": {"name": "HSE06 supercell at one k-point, with the atoms held where r²SCAN left them after a search in PBEsol, and corrected for its size", "program": "VASP 6.6.1, with our DFT code for the band gap and the permittivities, and pydefect 0.10.1 for the correction", "known_error": "Seven anion vacancies' levels were 0.5 eV from measured ones on average."}, "notes": ["Charges from +3 to −3 were calculated, in a supercell of 96 atoms whose images lie 10.1 Å apart. There, at one mean-value k-point, away from Γ, VASP relaxed 14 defect structures with PBEsol, and then, with r²SCAN, the best at each charge that the defect held. A relaxation stops, often at its first step in the second functional, once it is predicted to gain under 4 meV more in the first or 8 meV in the second, and that gain is counted. One that runs out of steps may have up to 50 meV left. The size correction (after Kumagai and Oba) uses a static permittivity of 11.0 to 17.3 by axis.", "Each charge's spin was chosen in PBEsol, at a k-point that splits degenerate levels, so a higher one may be the true one."], "structure": {"cell": {"a": 2.909, "c": 10.527}, "sites": [["Mg", "2a", 0, 0, 0], ["Mo", "2c", "1/3", "2/3", 0.25], ["N", "4f", "1/3", "2/3", 0.6275]], "relaxed_in": "r²SCAN", "starting_structure": "a measured one from the Crystallography Open Database"}, "values": {"host_band_gap_eV": 1.24, "stable_charges": [1, 0, -1], "transition_levels": [{"charges": "+1/0", "above_valence_band_eV": 0.2, "below_conduction_band_eV": 1.04}, {"charges": "0/-1", "above_valence_band_eV": 0.56, "below_conduction_band_eV": 0.68}]}, "ground_state": {"method": "r²SCAN", "program": "our DFT code", "energy_above_hull_meV_per_atom": 0, "magnetic_order": "none"}, "notes_on_the_results": {"notes": ["VASP then ran HSE06 on four of the defect's structures and on the perfect cell, with the atoms held. Those are the states that were stable in r²SCAN or might become so, and the hybrid hasn't tested any other charge. The valence-band top is the perfect cell's highest level, moved by r²SCAN's step from its k-point to the true top, and the gap of 1.2 eV is HSE06's by our DFT code.", "As the Fermi level rises through the gap, the defect's charge goes from +1 to 0, then −1. (+1/0) lies 0.20 eV above the valence-band top and 1.04 eV below the conduction-band bottom. (0/−1) lies 0.56 eV above the valence-band top and 0.68 eV below the conduction-band bottom.", "Counting from the valence-band top, the study from r²SCAN's energies, in the same gap, has (+1/0) at 0.26 eV; (0/−1) at 0.66 eV.", "At a charge of +1, its 3 nearest Mo (at first 2.12 Å away) move by under 0.05 Å on average, its 3 nearest Mg (at first 2.15 Å away) move about 0.05 Å outwards, and its nearest N (at first 2.58 Å away) moves about 0.05 Å inwards. At a charge of 0, with one unpaired electron and 52% of the atoms' spin on one Mo, its 3 nearest Mo (at first 2.12 Å away) move by under 0.05 Å on average, its 3 nearest Mg (at first 2.15 Å away) move about 0.05 Å outwards, and its nearest N (at first 2.58 Å away) moves about 0.05 Å inwards. At a charge of −1, with two unpaired electrons and 81% of the atoms' spin on three Mo, its 3 nearest Mo (at first 2.12 Å away) move by under 0.05 Å on average, its 3 nearest Mg (at first 2.15 Å away) move by under 0.05 Å on average, and its nearest N (at first 2.58 Å away) moves about 0.05 Å inwards.", "The remaining notes are on the crystal's structure and ground state.", "At its size, the gap in r²SCAN is typically 20 to 40% too narrow, by our tests, and can be under half the real one."]}, "run_times": {"this_property": ["Our DFT code, r²SCAN single point (8 atoms, 192 k-points): 4 s on 4 vCPUs (AMD EPYC).", "Our DFT code, HSE06 single point with band energies (8 atoms, 243 k-points, bands at 1 k-point): 13 s on 16 vCPUs (AMD EPYC).", "Our DFT code, HSE06 single point (8 atoms, 243 k-points): 11 s on 16 vCPUs (AMD EPYC).", "Our DFT code, r²SCAN single point with band energies (8 atoms, 300 k-points, bands at 4 k-points): 5 s on 4 vCPUs (AMD EPYC).", "Our DFT code, r²SCAN DFPT Γ-point phonons, permittivity and Born charges with their ground state (8 atoms, 243 k-points, 243-point k-mesh for the density and further k-points of its own for the field's response): 12 s on 16 vCPUs (AMD EPYC).", "pydefect, finite-size charge corrections, 19 runs: 2 to 3 s each on 4 vCPUs, summing to 43 s.", "Its runs, timed or not, include those on the perfect crystal, and the semilocal search for the defect's structures."]}}